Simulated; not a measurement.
{"formula": "HfZr2Pd9", "space_group": "P4/mmm", "property": "electric field gradients and quadrupole couplings", "method": {"name": "r²SCAN", "program": "our DFT code", "known_error": "In our tests on 74 crystals, 83 quadrupole couplings of various elements lay typically 10% from the measured ones, and within 25% four times in five, though small ones can be far off."}, "notes": ["The gradients are for atoms at rest. Vzz is the tensor's principal value of largest size. A coupling is the size of eQVzz/h, for the isotope's tabulated quadrupole moment Q (Stone, IAEA, INDC(NDS)-0833, 2021). A site's number counts its element's sites in the structure's order.", "Spin–orbit coupling is left out, which can move the gradients at and beside Hf. In our tests it moved some heavy elements' by next to nothing, and Bi's in Bi₂Se₃ by over half."], "caution": "Some of these results are doubtful; see the notes after them.", "values": {"sites": {"Hf": {"Vzz_1e21_V_per_m2": -0.47, "asymmetry": 0.0, "Vzz_axis": "along c", "isotope": "177Hf", "quadrupole_coupling_size_MHz": 38.6, "highest_NQR_line_MHz": 8.26}, "Zr": {"Vzz_1e21_V_per_m2": 0.26, "asymmetry": 0.0, "isotope": "91Zr", "quadrupole_coupling_size_MHz": 1.12, "highest_NQR_line_MHz": 0.335}, "Pd1": {"Vzz_1e21_V_per_m2": -8.97, "asymmetry": 0.0, "isotope": "105Pd", "quadrupole_coupling_size_MHz": 143, "highest_NQR_line_MHz": 42.9}, "Pd2": {"Vzz_1e21_V_per_m2": -9.05, "asymmetry": 0.03, "isotope": "105Pd", "quadrupole_coupling_size_MHz": 144, "highest_NQR_line_MHz": 43.3}, "Pd3": {"Vzz_1e21_V_per_m2": -8.95, "asymmetry": 0.0, "isotope": "105Pd", "quadrupole_coupling_size_MHz": 143, "highest_NQR_line_MHz": 42.9}, "Pd4": {"Vzz_1e21_V_per_m2": -9.11, "asymmetry": 0.01, "isotope": "105Pd", "quadrupole_coupling_size_MHz": 145, "highest_NQR_line_MHz": 43.6}}}, "structure": {"cell": {"a": 3.992, "c": 11.985}, "sites": [["Hf", "1a", 0, 0, 0], ["Zr", "2g", 0, 0, 0.3332], ["Pd", "1c", 0.5, 0.5, 0], ["Pd", "2e", 0, 0.5, 0.5], ["Pd", "2h", 0.5, 0.5, 0.3327], ["Pd", "4i", 0, 0.5, 0.1655]], "relaxed_in": "r²SCAN", "starting_structure": "a calculated one from the Alexandria database"}, "ground_state": {"method": "r²SCAN", "program": "our DFT code", "energy_above_hull_meV_per_atom": 24, "magnetic_order": "none"}, "notes_on_the_results": {"notes": ["At Hf, a coarser mesh of k-points changes the gradient by 24%.", "The gradient at Pd1, Pd2, Pd3 and Pd4 is what is left of large parts that cancel. In our repeats of gradients over 0.3 × 10²¹ V/m² that passed our other checks, our DFT code's and VASP's sizes differed by over a quarter at 3 of 36 sites of Pd and 12 of 55 of Pt.", "At Zr, Pd1, Pd2, Pd3 and Pd4, a coarser mesh of k-points may change the gradient by up to a quarter, or by 0.04 × 10²¹ V/m² where it is small."]}, "run_times": {"this_property": ["Our DFT code, r²SCAN single point with electric field gradients (12 atoms, 968 k-points): 9 s on 16 vCPUs (AMD EPYC).", "Our DFT code, r²SCAN single point with electric field gradients (12 atoms, 486 k-points): 45 s on 4 vCPUs (Intel Xeon).", "Together these used 5.4 vCPU-minutes."]}}